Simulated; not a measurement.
{"formula": "Ti3Ga", "space_group": "Pmmn", "property": "magnetic ground state among collinear orders", "method": {"name": "r²SCAN", "program": "dft", "known_error": "On metals with no moment on V to Ni or in an f shell in our tests, it told rightly whether a magnet has a net moment or is an antiferromagnet in 4 of 7, gave moments to 7 of 18 that have no magnetic order, and made weak magnets' moments several times too large. Its competing phases and elements may have used any of our builds. Put on one zero, their energies agreed within 0.13 meV per atom in nine of ten, but about one magnetic run in fifty ended in another state."}, "notes": ["The moments are spins alone, and a site's is that within a sphere whose radius is about 0.4 of its atom's shortest bond.", "A label such as Ti1 counts that element's sites, in the structure's order."], "caution": "Some of these results are doubtful; see the notes after them.", "values": {"magnetic_order": "antiferromagnetic", "kind_of_order_is_decided_in_this_method": true, "net_moment_μB_per_formula_unit": 0.0, "site_moments_μB": {"Ti1": [0.29, -0.29], "Ti2": [0.22, -0.22]}, "list_of_orders": [{"order": "the ground state's order (spins opposed in 2/3 of the Ti2–Ti2 pairs at 2.77 Å, all of the Ti1–Ti2 pairs at 2.84 Å, half at 2.92 Å and all at 2.97 Å)", "energy_meV_per_magnetic_atom": -1.0}, {"order": "spins opposed in none of the Ti2–Ti2 pairs at 2.77 Å, all of the Ti1–Ti2 pairs at 2.84 Å, all at 2.92 Å and all at 2.97 Å", "energy_meV_per_magnetic_atom": 0}, {"order": "spins opposed in 2/3 of the Ti2–Ti2 pairs at 2.77 Å, all of the Ti1–Ti2 pairs at 2.84 Å, none at 2.92 Å and all at 2.97 Å (0.2 μB on only 1/3 of the Ti)", "energy_meV_per_magnetic_atom": 0.8}]}, "structure": {"origin_choice": 2, "cell": {"a": 4.63, "b": 5.472, "c": 5.135}, "sites": [["Ti", "2a", 0.25, 0.25, 0.1333], ["Ti", "4e", 0.25, 0.0039, 0.6475], ["Ga", "2b", 0.25, 0.75, 0.1639]], "relaxed_in": "r²SCAN", "starting_structure": "a calculated one from the Open Quantum Materials Database"}, "ground_state": {"method": "r²SCAN", "program": "dft", "energy_above_hull_meV_per_atom": 3}, "notes_on_the_results": {"notes": ["By their coarse meshes of k-points, the list's energies can be several meV off.", "Spins are parallel out to 2.69 Å, and opposed in 2/3 of the Ti2–Ti2 pairs at 2.77 Å and in all of the Ti1–Ti2 pairs at 2.83 Å. DFT often gives a metal weak moments that the real one lacks, so this one's may not be real.", "This is the lowest state found from 27 collinear starts. The list's distances and energies, per Ti, are from rougher runs with fewer k-points, on the structure relaxed from parallel spins. With the two compared states relaxed and with the full k-points, this state lies 0.9 meV per Ti below the state that parallel spins led to. Some spins of a parallel start turned over by themselves, so there is no relaxed parallel state to compare with. The list leaves out the state without moments, which lies at +1.3."]}}